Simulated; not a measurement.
{"series": "Knocking atoms off a rearranged form of amorphous InGaZnO₄ with OH, then modified (added HCl: 1 in the cell, or 0.9 per nm²), along the normal", "what_changes": "the kicked atoms", "about": "These values are gathered from the members' own records, and the series may have further members that aren't given here. A pair of members is compared in the methods that have both. The methods disagree on it if two put it in opposite orders, each by more than any stated margin, and it's otherwise too close to tell if one is within that margin. Signs are counted likewise. A percentage is null where the mean size is within the margin. Agreement between methods doesn't show that they're right.", "quantities": [{"quantity": "the least kick that takes it off, in eV", "methods_and_checks": ["Molecular dynamics in r²SCAN in VASP, on few k-points, with each threshold found to within 3%. Where surfaces are compared, each has one site, chosen for its few bonds to the host, and beside a foreign atom if any is. It needn't be the easiest site. A group's atoms all get the same velocity, and the threshold for a recoil of just one of them could be quite different. A sample was searched again in other functionals. Three thresholds in r²SCAN were checked against electron-beam damage. A threshold's largest part is the energy to free an atom, which was checked by 24 elements' cohesive energies, without zero-point or spin–orbit terms. In r²SCAN those are a mean of 0.36 eV (6%) off, and the differences between elements 0.51 eV (25%), of which 94% have the right sign. The three thresholds meet the marks that were set beforehand, and those differences miss theirs, of 20%. Neither check has a surface of this sort, so it's unchecked."], "members": [{"member": "Cl from atom 101, with 1 bond to In", "note": "Its own record lists doubts.", "r²SCAN": 4.72}, {"member": "H₂O from atom 69, with 1 bond to Zn", "r²SCAN": 1.6}, {"member": "InCl from atom 71, with 5 bonds to O", "note": "InCl(OH)₂ leaves. Its own record lists doubts.", "r²SCAN": 9.61}, {"member": "Zn(OH₂) from atom 68, with 3 bonds to O", "note": "Zn(OH)₂ leaves. Its own record lists doubts.", "r²SCAN": 10.7}]}, {"quantity": "the frozen removal energy, in eV", "methods_and_checks": ["In VASP, on few k-points. The energy to take the kicked atoms far away with every atom frozen, theirs and the slab's, as single points on the r²SCAN structure. The slab and the free atoms are each neutral, and each the lowest that a few starting spins led to. The other methods start from r²SCAN's electronic states, and only rVV10 has long-range dispersion. Nothing relaxes, so it's more than a desorption energy. It can't be measured."], "members": [{"member": "Cl from atom 101, with 1 bond to In", "note": "Its own record lists doubts.", "r²SCAN": 4.24, "r²SCAN+rVV10": 4.34, "PBEsol": 4.18, "RPBE": 3.77, "HSE06": 4.22}, {"member": "H₂O from atom 69, with 1 bond to Zn", "r²SCAN": 1.59, "r²SCAN+rVV10": 1.76, "PBEsol": 1.55, "RPBE": 0.85, "HSE06": 1.38}, {"member": "InCl from atom 71, with 5 bonds to O", "note": "Its own record lists doubts.", "r²SCAN": 8.14, "r²SCAN+rVV10": 8.53, "PBEsol": 7.74, "RPBE": 6.07, "HSE06": 8.26}, {"member": "Zn(OH₂) from atom 68, with 3 bonds to O", "note": "Its own record lists doubts.", "r²SCAN": 9.57, "r²SCAN+rVV10": 9.94, "PBEsol": 9.11, "RPBE": 7.42, "HSE06": 9.62}], "agreement": {"margin": 0.1, "all methods": {"on_each_member's_sign": {"agree": 4, "disagree": 0}, "on_each_pair's_order": {"agree": 6, "disagree": 0}}, "r²SCAN+rVV10 against r²SCAN": {"on_each_member's_sign": {"agree": 4, "disagree": 0}, "on_each_pair's_order": {"agree": 6, "disagree": 0}, "mean_difference": 0.257, "mean_absolute_difference_as_percent_of_the_mean_size": 4.4, "mean_absolute_difference_in_changes_between_members_as_percent_of_their_mean_size": 3.8}, "PBEsol against r²SCAN": {"on_each_member's_sign": {"agree": 4, "disagree": 0}, "on_each_pair's_order": {"agree": 6, "disagree": 0}, "mean_difference": -0.24, "mean_absolute_difference_as_percent_of_the_mean_size": 4.1, "mean_absolute_difference_in_changes_between_members_as_percent_of_their_mean_size": 5.7}, "RPBE against r²SCAN": {"on_each_member's_sign": {"agree": 4, "disagree": 0}, "on_each_pair's_order": {"agree": 6, "disagree": 0}, "mean_difference": -1.36, "mean_absolute_difference_as_percent_of_the_mean_size": 23.1, "mean_absolute_difference_in_changes_between_members_as_percent_of_their_mean_size": 22.9}, "HSE06 against r²SCAN": {"on_each_member's_sign": {"agree": 4, "disagree": 0}, "on_each_pair's_order": {"agree": 6, "disagree": 0}, "mean_difference": -0.015, "mean_absolute_difference_as_percent_of_the_mean_size": 1.7, "mean_absolute_difference_in_changes_between_members_as_percent_of_their_mean_size": 3.8}}}]}